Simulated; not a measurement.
{"material": "amorphous Al₀.₇Ga₀.₃O₁.₅ on Si", "family": "amorphous insulators on silicon, germanium and other cubic channels", "design": {"channel": "Si", "host": "Al", "guest": "Ga", "share": 0.3, "nitrogen": 0}, "what": "one periodic stack of amorphous Al₀.₇Ga₀.₃O₁.₅ and Si(001), with two interfaces", "formula": "Al38Ga16O97Si88", "method": "A stack is periodic, with two abrupt interfaces on Si(001), and has no native oxide, interlayer, hydrogen or fixed charge. The insulator has just enough extra anions to take the electrons of the faces' cut bonds. The insulator was melted and quenched between the faces by the learned potential PET-MAD, with every mass set to 25 u, under restraints that keep the channel whole, its back bonds free of anions, the anions apart and the film unpolarised. Then r²SCAN relaxed it for up to about eight steps at one k-point, with the channel's inner planes held, and lined up the two sides by the potentials at their atoms. The insulator's edges are medians over 6 cells of the glass alone, which PET-MAD quenched and r²SCAN relaxed. They are from PBE0 with 1/ε∞ of exact exchange, in one snapshot of PET-MAD's zero-point and 300 K vibrations. The channel's edges are HSE06's at r²SCAN's lattice, with the valence edge raised as spin–orbit coupling raises r²SCAN's. The code is our DFT code, but for the channel's lattice and spin–orbit shift and the glass's ε∞, which are VASP's.", "check_against_measurements": {"summary": "This method failed its check, against internal photoemission from one group on 12 channels and photoemission from seven groups on silicon. Between channels, a change in the insulator's conduction edge over the channel's valence edge was 0.68 eV off (root mean square), where 0.5 was allowed and predicting no change gives 0.70. A change of insulator was 0.69 eV off for electrons, against 0.64, and 0.87 for holes, against 0.92. Without silica, both were about twice as far off as predicting no change. Against internal photoemission, the conduction edges of insulators other than silica lay 0.5 eV too low on silicon, on average, and 0.5 eV too high on germanium. Barriers for holes were 0.7 eV too high on average, and Al₂O₃'s and HfO₂'s on silicon 0.9 to 2.3 eV too high. Nine of the alloy channels weren't compared, SiGe among them. The channel's gap, which the barrier for electrons subtracts, is unchecked, as are the density, the permittivity and the bonds.", "properties": {}}, "caveats": ["The potential feels no long-range field, and it sets where the ions near the interface end up, and so the interface's dipole. Melting eight pairs again in r²SCAN moved their mean barriers by up to 0.7 eV, and the standard errors leave that out.", "A stack has a gap if r²SCAN gives it over 0.3 eV at its one k-point. The others are averaged in, and the mean is unsound if they are the majority.", "By our own rule, a cell is partly crystallised if its cations' strongest Bragg peak is over half a perfect crystal's. Glassy ones have 0.15 to 0.4 of it, and some lie between.", "The hybrid's gaps of these glasses can miss those of real films by about 2 eV either way. Silica's is 9.9 eV against a measured 8.9 (Afanas'ev and Stesmans, 2000)."], "why_null": "On silicon, melts by this potential put the conduction edges of Al₂O₃, AlN and ZrO₂ 0.9 to 1.7 eV below those from internal photoemission, so such melts' barriers are left null where the cations are mostly Al or mostly Zr.", "against_photoemission": "This very pair wasn't compared. In the check's Al₂O₃ on Si, the insulator's conduction edge over the channel's valence edge is 1.37 eV below the median of 4 series of measurements (whose values span 0.6 eV), and the barrier for holes is 1.87 eV above the median of 6 series of measurements (whose values span 1.0 eV). This design may miss by another amount.", "this_stack": {"electron_barrier_ev": null, "hole_barrier_ev": null, "r2scan_gap_at_one_k_point_ev": 0.186}, "mean_of_all_stacks": {"electron_barrier_ev": null, "hole_barrier_ev": null, "percent_with_a_gap": 20.0}, "partly_crystallised": false, "strongest_bragg_peak_of_the_cations": 0.196, "mean_atom_of_the_channel_faces": {"bonds_to_insulator_anions": 2.0, "bonds_to_insulator_cations": 0.0, "bonds_along_the_face": 0.0, "share_with_under_four_bonds": 0.0}, "largest_force_left_ev_angstrom": 0.098, "quench_ps": 13.8, "structure_from_learned_potential": {"lattice_angstrom": [[10.88, 0.0, 0.0], [0.0, 10.88, 0.0], [0.0, 0.0, 32.069]], "sites_fractional": [["Si", 0.0132, 0.0211, 0.4251], ["Si", 0.2255, 0.225, 0.4232], ["Si", 0.9849, 0.4779, 0.4239], ["Si", 0.2713, 0.7622, 0.428], ["Si", 0.4741, 0.9764, 0.4281], ["Si", 0.7701, 0.2773, 0.4256], ["Si", 0.519, 0.5177, 0.4238], ["Si", 0.7294, 0.7228, 0.4253], ["Si", 0.1246, 0.3716, 0.3807], ["Si", 0.3737, 0.1192, 0.3827], ["Si", 0.1237, 0.8708, 0.3853], ["Si", 0.3753, 0.6255, 0.3821], ["Si", 0.6252, 0.3753, 0.3814], ["Si", 0.8713, 0.1273, 0.3827], ["Si", 0.623, 0.8736, 0.3849], ["Si", 0.8761, 0.6226, 0.3823], ["Si", 0.9976, 0.2485, 0.3389], ["Si", 0.247, 0.996, 0.3402], ["Si", 0.0003, 0.7499, 0.3408], ["Si", 0.2502, 0.5, 0.3399], ["Si", 0.4986, 0.2475, 0.3406], ["Si", 0.7472, 0.9989, 0.3412], ["Si", 0.5006, 0.751, 0.3398], ["Si", 0.7504, 0.4999, 0.339], ["Si", 0.125, 0.125, 0.2968], ["Si", 0.375, 0.375, 0.2968], ["Si", 0.125, 0.625, 0.2968], ["Si", 0.375, 0.875, 0.2968], ["Si", 0.625, 0.125, 0.2968], ["Si", 0.875, 0.375, 0.2968], ["Si", 0.625, 0.625, 0.2968], ["Si", 0.875, 0.875, 0.2968], ["Si", 0.0, 0.0, 0.2544], ["Si", 0.25, 0.25, 0.2544], ["Si", 0.0, 0.5, 0.2544], ["Si", 0.25, 0.75, 0.2544], ["Si", 0.5, 0.0, 0.2544], ["Si", 0.75, 0.25, 0.2544], ["Si", 0.5, 0.5, 0.2544], ["Si", 0.75, 0.75, 0.2544], ["Si", 0.125, 0.375, 0.212], ["Si", 0.375, 0.125, 0.212], ["Si", 0.125, 0.875, 0.212], ["Si", 0.375, 0.625, 0.212], ["Si", 0.625, 0.375, 0.212], ["Si", 0.875, 0.125, 0.212], ["Si", 0.625, 0.875, 0.212], ["Si", 0.875, 0.625, 0.212], ["Si", 0.0, 0.25, 0.1696], ["Si", 0.25, 0.0, 0.1696], ["Si", 0.0, 0.75, 0.1696], ["Si", 0.25, 0.5, 0.1696], ["Si", 0.5, 0.25, 0.1696], ["Si", 0.75, 0.0, 0.1696], ["Si", 0.5, 0.75, 0.1696], ["Si", 0.75, 0.5, 0.1696], ["Si", 0.125, 0.125, 0.1272], ["Si", 0.375, 0.375, 0.1272], ["Si", 0.125, 0.625, 0.1272], ["Si", 0.375, 0.875, 0.1272], ["Si", 0.625, 0.125, 0.1272], ["Si", 0.875, 0.375, 0.1272], ["Si", 0.625, 0.625, 0.1272], ["Si", 0.875, 0.875, 0.1272], ["Si", 0.002, 0.0023, 0.0817], ["Si", 0.2509, 0.2522, 0.0858], ["Si", 0.0005, 0.5, 0.083], ["Si", 0.2498, 0.7545, 0.0854], ["Si", 0.5003, 0.0, 0.085], ["Si", 0.7556, 0.2525, 0.0835], ["Si", 0.5059, 0.4936, 0.085], ["Si", 0.7521, 0.7549, 0.0845], ["Si", 0.1337, 0.3751, 0.0415], ["Si", 0.3838, 0.136, 0.0448], ["Si", 0.145, 0.8907, 0.0395], ["Si", 0.3769, 0.6223, 0.0476], ["Si", 0.6381, 0.3803, 0.0396], ["Si", 0.8857, 0.1396, 0.0383], ["Si", 0.6319, 0.8853, 0.0419], ["Si", 0.8848, 0.6402, 0.0413], ["Si", 0.0361, 0.2451, 0.9924], ["Si", 0.2537, 0.0445, 0.9956], ["Si", 0.0488, 0.7374, 0.0008], ["Si", 0.2467, 0.5177, 0.0008], ["Si", 0.5244, 0.2366, 0.0], ["Si", 0.7366, 0.0359, 0.9989], ["Si", 0.5127, 0.7348, 0.0082], ["Si", 0.7358, 0.5418, 0.9995], ["O", 0.8129, 0.9915, 0.9582], ["O", 0.7614, 0.458, 0.7955], ["O", 0.1381, 0.1359, 0.9828], ["O", 0.5544, 0.8161, 0.7047], ["O", 0.9056, 0.6796, 0.8191], ["O", 0.5473, 0.5842, 0.8089], ["O", 0.6481, 0.0527, 0.7535], ["O", 0.787, 0.5386, 0.9523], ["O", 0.9997, 0.3185, 0.9504], ["O", 0.9517, 0.9854, 0.4683], ["Al", 0.1987, 0.8985, 0.8459], ["Al", 0.5162, 0.7999, 0.9208], ["O", 0.6957, 0.5619, 0.8706], ["O", 0.1104, 0.0394, 0.7164], ["Ga", 0.5481, 0.1504, 0.6416], ["Ga", 0.805, 0.8951, 0.9138], ["O", 0.7119, 0.7928, 0.6296], ["O", 0.7922, 0.9042, 0.5424], ["Al", 0.9532, 0.3831, 0.6323], ["Al", 0.8572, 0.4796, 0.5605], ["Al", 0.0511, 0.2164, 0.711], ["O", 0.2098, 0.2987, 0.8984], ["O", 0.4789, 0.261, 0.5202], ["O", 0.3857, 0.1604, 0.6238], ["O", 0.8256, 0.4755, 0.6173], ["O", 0.3392, 0.8354, 0.8279], ["O", 0.3857, 0.6881, 0.7397], ["O", 0.727, 0.0488, 0.6261], ["Al", 0.533, 0.5556, 0.8636], ["O", 0.8265, 0.1821, 0.7975], ["O", 0.2273, 0.9511, 0.6153], ["Al", 0.4013, 0.5417, 0.621], ["Al", 0.158, 0.5805, 0.4986], ["O", 0.9102, 0.0938, 0.5505], ["Ga", 0.1368, 0.7395, 0.7146], ["Al", 0.8445, 0.8083, 0.7374], ["O", 0.4427, 0.7829, 0.9671], ["O", 0.4531, 0.2964, 0.962], ["O", 0.4513, 0.7954, 0.6294], ["Ga", 0.0123, 0.21, 0.5725], ["O", 0.6755, 0.784, 0.9274], ["O", 0.5758, 0.5206, 0.7327], ["O", 0.7127, 0.4005, 0.552], ["O", 0.7897, 0.8967, 0.6944], ["O", 0.7839, 0.766, 0.4692], ["O", 0.0443, 0.5221, 0.4668], ["Al", 0.6514, 0.9032, 0.6647], ["Al", 0.8636, 0.1014, 0.6555], ["O", 0.2839, 0.2638, 0.8217], ["O", 0.7687, 0.2642, 0.8675], ["Al", 0.1953, 0.5092, 0.5793], ["O", 0.1732, 0.5754, 0.7148], ["O", 0.9971, 0.3665, 0.6873], ["Ga", 0.7379, 0.7509, 0.523], ["O", 0.0382, 0.8485, 0.5396], ["Ga", 0.3522, 0.3603, 0.9229], ["O", 0.994, 0.7279, 0.6192], ["O", 0.7434, 0.6964, 0.7595], ["O", 0.2887, 0.4876, 0.954], ["O", 0.2696, 0.2755, 0.4671], ["Al", 0.939, 0.9535, 0.5203], ["Al", 0.2111, 0.3725, 0.7859], ["O", 0.0991, 0.467, 0.6262], ["O", 0.9177, 0.2242, 0.6241], ["O", 0.4909, 0.9274, 0.8874], ["Al", 0.8757, 0.1555, 0.852], ["O", 0.6133, 0.6289, 0.9956], ["O", 0.5575, 0.5527, 0.6074], ["O", 0.0464, 0.7781, 0.9524], ["O", 0.1273, 0.277, 0.7535], ["O", 0.3608, 0.9736, 0.7483], ["O", 0.5869, 0.7361, 0.5435], ["O", 0.1842, 0.8256, 0.7616], ["O", 0.3898, 0.0182, 0.5497], ["Ga", 0.5871, 0.7239, 0.5985], ["O", 0.6849, 0.7853, 0.837], ["Al", 0.1956, 0.9953, 0.759], ["Al", 0.1281, 0.4575, 0.6811], ["Al", 0.2926, 0.0759, 0.5854], ["O", 0.8771, 0.3788, 0.4355], ["O", 0.3229, 0.4123, 0.6022], ["Al", 0.3356, 0.5223, 0.7173], ["O", 0.3722, 0.8696, 0.4386], ["O", 0.2332, 0.0231, 0.8811], ["O", 0.6254, 0.1308, 0.9855], ["Al", 0.1835, 0.1677, 0.8551], ["Ga", 0.2738, 0.2852, 0.6379], ["O", 0.286, 0.6443, 0.5994], ["Al", 0.2852, 0.7976, 0.6193], ["O", 0.519, 0.8365, 0.7822], ["Ga", 0.7642, 0.4735, 0.727], ["O", 0.521, 0.0364, 0.4706], ["O", 0.2593, 0.4748, 0.5252], ["O", 0.0243, 0.2219, 0.8636], ["O", 0.1216, 0.1218, 0.4339], ["Ga", 0.3667, 0.3718, 0.4984], ["O", 0.8569, 0.9848, 0.8652], ["O", 0.6412, 0.1232, 0.5468], ["O", 0.4812, 0.6984, 0.8797], ["O", 0.0366, 0.5354, 0.8878], ["O", 0.1471, 0.1902, 0.6617], ["Ga", 0.6499, 0.2805, 0.5189], ["Al", 0.7555, 0.6433, 0.913], ["Al", 0.8041, 0.078, 0.7555], ["O", 0.1341, 0.6156, 0.9981], ["O", 0.9712, 0.7589, 0.7068], ["Al", 0.7612, 0.0414, 0.5696], ["Al", 0.9929, 0.7188, 0.5653], ["Al", 0.3822, 0.0422, 0.9042], ["O", 0.7173, 0.2379, 0.4703], ["O", 0.4712, 0.4619, 0.4668], ["Al", 0.0344, 0.6977, 0.9065], ["O", 0.2286, 0.6946, 0.4697], ["O", 0.8794, 0.7431, 0.8987], ["Al", 0.5157, 0.4513, 0.7776], ["Al", 0.5114, 0.8232, 0.8401], ["O", 0.1523, 0.0252, 0.8111], ["O", 0.2765, 0.3898, 0.6853], ["O", 0.133, 0.4991, 0.8072], ["O", 0.1111, 0.758, 0.8605], ["O", 0.8865, 0.1424, 0.7097], ["Ga", 0.9004, 0.8183, 0.6521], ["Al", 0.4342, 0.2848, 0.8446], ["Ga", 0.1309, 0.0197, 0.6583], ["O", 0.3567, 0.4384, 0.7652], ["O", 0.615, 0.2986, 0.6432], ["O", 0.868, 0.9263, 0.775], ["O", 0.0938, 0.6034, 0.5491], ["Al", 0.744, 0.6153, 0.816], ["O", 0.4421, 0.426, 0.8755], ["O", 0.4097, 0.5858, 0.6728], ["O", 0.3415, 0.0205, 0.9563], ["Al", 0.3496, 0.8175, 0.7732], ["O", 0.9693, 0.9806, 0.6439], ["Al", 0.057, 0.3582, 0.9008], ["Al", 0.4159, 0.7452, 0.6841], ["Al", 0.5242, 0.9705, 0.7363], ["O", 0.176, 0.1853, 0.5782], ["Ga", 0.838, 0.8507, 0.8266], ["Al", 0.4946, 0.0926, 0.5202], ["Ga", 0.6647, 0.4207, 0.6102], ["Al", 0.7283, 0.3121, 0.8179], ["O", 0.6246, 0.6191, 0.4354], ["O", 0.4316, 0.1804, 0.8842], ["O", 0.5577, 0.3193, 0.8084], ["O", 0.9783, 0.3736, 0.5635], ["O", 0.8529, 0.638, 0.5472], ["O", 0.5451, 0.024, 0.6787], ["Al", 0.0509, 0.6055, 0.8339], ["O", 0.2556, 0.7936, 0.6753], ["Ga", 0.5722, 0.6907, 0.7514]]}, "structure_after_r2scan": {"lattice_angstrom": [[10.88, 0.0, 0.0], [0.0, 10.88, 0.0], [0.0, 0.0, 32.069]], "sites_fractional": [["Si", 0.0071, 0.0195, 0.4257], ["Si", 0.2184, 0.2231, 0.4226], ["Si", 0.979, 0.4756, 0.4232], ["Si", 0.2653, 0.76, 0.4292], ["Si", 0.4672, 0.9751, 0.4277], ["Si", 0.765, 0.2754, 0.4259], ["Si", 0.5132, 0.5157, 0.4246], ["Si", 0.7245, 0.7208, 0.4254], ["Si", 0.1197, 0.3707, 0.3798], ["Si", 0.3693, 0.1189, 0.3822], ["Si", 0.119, 0.8691, 0.3856], ["Si", 0.3697, 0.6237, 0.3826], ["Si", 0.6202, 0.3734, 0.3816], ["Si", 0.8663, 0.1258, 0.3827], ["Si", 0.6194, 0.8736, 0.385], ["Si", 0.8721, 0.6224, 0.382], ["Si", 0.9943, 0.2457, 0.3392], ["Si", 0.2442, 0.9936, 0.3408], ["Si", 0.9983, 0.7482, 0.3407], ["Si", 0.2479, 0.498, 0.3399], ["Si", 0.4962, 0.2456, 0.3404], ["Si", 0.7448, 0.997, 0.3411], ["Si", 0.4978, 0.7487, 0.3408], ["Si", 0.7475, 0.4978, 0.3397], ["Si", 0.125, 0.125, 0.2968], ["Si", 0.375, 0.375, 0.2968], ["Si", 0.125, 0.625, 0.2968], ["Si", 0.375, 0.875, 0.2968], ["Si", 0.625, 0.125, 0.2968], ["Si", 0.875, 0.375, 0.2968], ["Si", 0.625, 0.625, 0.2968], ["Si", 0.875, 0.875, 0.2968], ["Si", 0.0, 0.0, 0.2544], ["Si", 0.25, 0.25, 0.2544], ["Si", 0.0, 0.5, 0.2544], ["Si", 0.25, 0.75, 0.2544], ["Si", 0.5, 0.0, 0.2544], ["Si", 0.75, 0.25, 0.2544], ["Si", 0.5, 0.5, 0.2544], ["Si", 0.75, 0.75, 0.2544], ["Si", 0.125, 0.375, 0.212], ["Si", 0.375, 0.125, 0.212], ["Si", 0.125, 0.875, 0.212], ["Si", 0.375, 0.625, 0.212], ["Si", 0.625, 0.375, 0.212], ["Si", 0.875, 0.125, 0.212], ["Si", 0.625, 0.875, 0.212], ["Si", 0.875, 0.625, 0.212], ["Si", 0.0, 0.25, 0.1696], ["Si", 0.25, 0.0, 0.1696], ["Si", 0.0, 0.75, 0.1696], ["Si", 0.25, 0.5, 0.1696], ["Si", 0.5, 0.25, 0.1696], ["Si", 0.75, 0.0, 0.1696], ["Si", 0.5, 0.75, 0.1696], ["Si", 0.75, 0.5, 0.1696], ["Si", 0.125, 0.125, 0.1272], ["Si", 0.375, 0.375, 0.1272], ["Si", 0.125, 0.625, 0.1272], ["Si", 0.375, 0.875, 0.1272], ["Si", 0.625, 0.125, 0.1272], ["Si", 0.875, 0.375, 0.1272], ["Si", 0.625, 0.625, 0.1272], ["Si", 0.875, 0.875, 0.1272], ["Si", 0.002, 0.0, 0.0824], ["Si", 0.2518, 0.251, 0.0857], ["Si", 0.0002, 0.4991, 0.0836], ["Si", 0.2493, 0.7533, 0.0854], ["Si", 0.5003, 0.9992, 0.0852], ["Si", 0.7548, 0.2512, 0.0836], ["Si", 0.5059, 0.4922, 0.0851], ["Si", 0.7521, 0.7533, 0.0847], ["Si", 0.1303, 0.3731, 0.042], ["Si", 0.3818, 0.1321, 0.0442], ["Si", 0.1402, 0.8856, 0.039], ["Si", 0.374, 0.6189, 0.0478], ["Si", 0.6358, 0.3767, 0.039], ["Si", 0.8826, 0.133, 0.0392], ["Si", 0.6288, 0.8805, 0.0421], ["Si", 0.8819, 0.6351, 0.0414], ["Si", 0.0309, 0.2383, 0.9955], ["Si", 0.248, 0.0379, 0.9971], ["Si", 0.0412, 0.7318, 0.0013], ["Si", 0.2424, 0.5154, 0.0018], ["Si", 0.5241, 0.2305, 0.9999], ["Si", 0.7338, 0.0285, 0.9999], ["Si", 0.5101, 0.7299, 0.0087], ["Si", 0.7331, 0.5379, 0.9998], ["O", 0.8081, 0.9815, 0.9588], ["O", 0.7435, 0.4387, 0.7946], ["O", 0.1346, 0.1321, 0.9841], ["O", 0.5326, 0.7927, 0.7038], ["O", 0.8921, 0.6594, 0.8176], ["O", 0.529, 0.5632, 0.8089], ["O", 0.6287, 0.0284, 0.7519], ["O", 0.784, 0.5326, 0.9522], ["O", 0.9882, 0.3087, 0.9532], ["O", 0.9431, 0.9835, 0.4685], ["Al", 0.1825, 0.8799, 0.8459], ["Al", 0.5075, 0.7865, 0.9205], ["O", 0.6835, 0.5453, 0.8702], ["O", 0.09, 0.0136, 0.7161], ["Ga", 0.5275, 0.1302, 0.641], ["Ga", 0.8001, 0.8818, 0.9156], ["O", 0.6827, 0.7773, 0.6265], ["O", 0.769, 0.8936, 0.5415], ["Al", 0.9248, 0.367, 0.6382], ["Al", 0.839, 0.4636, 0.5602], ["Al", 0.0325, 0.1913, 0.7129], ["O", 0.1975, 0.2896, 0.9022], ["O", 0.4629, 0.2558, 0.5195], ["O", 0.3639, 0.138, 0.6231], ["O", 0.8045, 0.4562, 0.6169], ["O", 0.323, 0.8131, 0.828], ["O", 0.368, 0.6635, 0.7392], ["O", 0.707, 0.0367, 0.6256], ["Al", 0.5201, 0.5382, 0.8639], ["O", 0.8097, 0.1602, 0.7975], ["O", 0.2049, 0.9307, 0.6145], ["Al", 0.3761, 0.5199, 0.6198], ["Al", 0.1475, 0.58, 0.4992], ["O", 0.8886, 0.0811, 0.551], ["Ga", 0.1175, 0.7125, 0.7142], ["Al", 0.8255, 0.7837, 0.7375], ["O", 0.4376, 0.7753, 0.9674], ["O", 0.4569, 0.2843, 0.9597], ["O", 0.4249, 0.7733, 0.6282], ["Ga", 0.9889, 0.2013, 0.5722], ["O", 0.6672, 0.7728, 0.9259], ["O", 0.5567, 0.4966, 0.7327], ["O", 0.6938, 0.3867, 0.5515], ["O", 0.7682, 0.867, 0.6933], ["O", 0.7763, 0.7607, 0.4702], ["O", 0.0396, 0.5244, 0.4649], ["Al", 0.6284, 0.8783, 0.6647], ["Al", 0.843, 0.0861, 0.655], ["O", 0.2664, 0.2484, 0.824], ["O", 0.7578, 0.2483, 0.8671], ["Al", 0.1676, 0.49, 0.5789], ["O", 0.1566, 0.5498, 0.7143], ["O", 0.9773, 0.3441, 0.6906], ["Ga", 0.718, 0.7385, 0.5227], ["O", 0.0128, 0.8347, 0.5385], ["Ga", 0.344, 0.3493, 0.9254], ["O", 0.9734, 0.7123, 0.6186], ["O", 0.7246, 0.6684, 0.7579], ["O", 0.2888, 0.4794, 0.9557], ["O", 0.2627, 0.2775, 0.4656], ["Al", 0.9164, 0.9427, 0.5194], ["Al", 0.1923, 0.3513, 0.787], ["O", 0.0717, 0.4425, 0.6271], ["O", 0.8957, 0.2121, 0.6243], ["O", 0.4772, 0.9106, 0.8859], ["Al", 0.8652, 0.1389, 0.8524], ["O", 0.6103, 0.6247, 0.9945], ["O", 0.5313, 0.5335, 0.6046], ["O", 0.0207, 0.7705, 0.9526], ["O", 0.1104, 0.2543, 0.7545], ["O", 0.3395, 0.9465, 0.7475], ["O", 0.5649, 0.7198, 0.541], ["O", 0.1667, 0.7945, 0.761], ["O", 0.3618, 0.011, 0.5459], ["Ga", 0.5598, 0.706, 0.5961], ["O", 0.6707, 0.764, 0.8345], ["Al", 0.1732, 0.9637, 0.7584], ["Al", 0.1105, 0.4303, 0.6819], ["Al", 0.2687, 0.0572, 0.5846], ["O", 0.8719, 0.3767, 0.4354], ["O", 0.2944, 0.392, 0.6011], ["Al", 0.3195, 0.497, 0.7167], ["O", 0.3665, 0.8677, 0.4381], ["O", 0.2196, 0.0087, 0.88], ["O", 0.624, 0.1237, 0.9857], ["Al", 0.1757, 0.1639, 0.8628], ["Ga", 0.2482, 0.2618, 0.6359], ["O", 0.2585, 0.6228, 0.6003], ["Al", 0.2596, 0.7759, 0.6195], ["O", 0.5008, 0.8133, 0.7816], ["Ga", 0.7461, 0.4633, 0.7291], ["O", 0.5106, 0.0364, 0.4703], ["O", 0.245, 0.4707, 0.5252], ["O", 0.013, 0.2082, 0.8662], ["O", 0.1158, 0.1194, 0.4339], ["Ga", 0.3562, 0.3729, 0.4982], ["O", 0.8444, 0.9688, 0.8651], ["O", 0.6193, 0.1123, 0.5468], ["O", 0.4711, 0.6815, 0.8802], ["O", 0.0224, 0.5196, 0.8891], ["O", 0.1245, 0.1691, 0.663], ["Ga", 0.6335, 0.2677, 0.5177], ["Al", 0.7448, 0.6307, 0.912], ["Al", 0.7844, 0.0548, 0.7561], ["O", 0.1328, 0.6152, 0.9939], ["O", 0.9531, 0.7373, 0.7066], ["Al", 0.7391, 0.0292, 0.5694], ["Al", 0.9699, 0.7054, 0.5645], ["Al", 0.3687, 0.0232, 0.9043], ["O", 0.7108, 0.2333, 0.4701], ["O", 0.4658, 0.4624, 0.468], ["Al", 0.0202, 0.6824, 0.9079], ["O", 0.223, 0.6953, 0.4715], ["O", 0.8674, 0.7305, 0.8952], ["Al", 0.4969, 0.4295, 0.778], ["Al", 0.4959, 0.8039, 0.8397], ["O", 0.1267, 0.9878, 0.8092], ["O", 0.2592, 0.3652, 0.6841], ["O", 0.1163, 0.4794, 0.8079], ["O", 0.0982, 0.7375, 0.8614], ["O", 0.8661, 0.1194, 0.7097], ["Ga", 0.8834, 0.8019, 0.6527], ["Al", 0.4193, 0.2685, 0.8455], ["Ga", 0.1097, 0.9997, 0.6581], ["O", 0.3383, 0.4144, 0.7647], ["O", 0.5893, 0.2811, 0.6407], ["O", 0.8458, 0.9027, 0.7747], ["O", 0.073, 0.5917, 0.5487], ["Al", 0.7296, 0.5974, 0.8157], ["O", 0.4289, 0.4095, 0.8756], ["O", 0.3905, 0.5625, 0.6718], ["O", 0.3287, 0.0075, 0.9563], ["Al", 0.3308, 0.7915, 0.7734], ["O", 0.9474, 0.9641, 0.6435], ["Al", 0.0426, 0.3478, 0.9039], ["Al", 0.3943, 0.7219, 0.6833], ["Al", 0.5026, 0.947, 0.7358], ["O", 0.152, 0.1694, 0.581], ["Ga", 0.8259, 0.8306, 0.8282], ["Al", 0.4723, 0.0877, 0.5197], ["Ga", 0.6416, 0.4044, 0.6088], ["Al", 0.7136, 0.2923, 0.8178], ["O", 0.6194, 0.6173, 0.4346], ["O", 0.4129, 0.1622, 0.884], ["O", 0.5418, 0.2981, 0.8085], ["O", 0.9613, 0.3603, 0.5569], ["O", 0.8305, 0.6233, 0.5476], ["O", 0.524, 0.0016, 0.6776], ["Al", 0.0375, 0.5885, 0.8348], ["O", 0.2338, 0.7707, 0.6751], ["Ga", 0.5517, 0.667, 0.7513]]}, "definitions": "The barrier for holes is the channel's valence edge less the insulator's, and that for electrons is the insulator's conduction edge less the channel's. By our own rule, the glass's valence edge passes over one filled level for every 20 anions, which in oxides usually puts it 0.2 to 0.7 eV under the highest, and with nitrogen can put it further. Its conduction edge passes over up to as many empty levels that are spread over fewer than ten atoms.", "run_times": ["r²SCAN and HSE06 on the channel's crystal in our DFT code (8 atoms): 26 s on 16 vCPUs (Intel Xeon).", "melt, quench and vibrations of the glass with PET-MAD, 6 runs (125 atoms): 1,809 to 3,033 s each on 4 vCPUs (AMD EPYC, Intel Xeon).", "r²SCAN relaxation of the glass in our DFT code, 6 runs (125 atoms): 130 to 569 s each on 16 vCPUs (AMD EPYC).", "levels of the glass in our DFT code, once with HSE06 and twice with dielectric-dependent PBE0, 6 runs (125 atoms): 205 to 572 s each on 16 vCPUs (AMD EPYC, Intel Xeon).", "melt and quench of the insulator on the channel with PET-MAD, 10 runs (239 atoms): 629 to 1,143 s each on 16 vCPUs (AMD EPYC, Intel Xeon).", "r²SCAN relaxation of the stack in our DFT code, 10 runs (239 atoms): 97 to 229 s each on 16 vCPUs (Intel Xeon)."]}